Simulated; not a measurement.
{"material": "amorphous SiO₂/largely crystalline HfO₂ with an oxide layer of 75% Pb and 25% Sm", "family": "dipole layers between amorphous silica and largely crystalline hafnia", "design": {"dopant": "Pb", "codopant": "Sm", "share": 25}, "added_cations_1e14_per_cm2": {"Pb": 5.44, "Sm": 1.81}, "method": "Learned potentials made this structure. NEP89 quenched the two films, and PET-MAD relaxed them, and then, with every mass set to 25 u, melted the middle of the stack at 5000 K, held it at 3200 K for 4.5 ps, cooled it to 1400 K in 9 ps and then to 100 K, and relaxed it. r²SCAN in our DFT code at 500 eV (PAW, Γ point, dipole correction) then relaxed it for up to 12 steps, towards 0.12 eV/Å. Atoms tagged 0 stayed where the potentials put them, and those tagged 2 moved as one body. The undoped stacks' and crystalline oxides' values were calculated beforehand in our DFT code, with the same PAW files. A threshold shift is the vacuum step of a blank, which is the same stack with a layer of HfO₂, less this stack's. The learned potential is poor for open 4f shells, so it melted Y in place of Sm, and only the DFT relaxation tells the two apart. There Sm is trivalent, with its 4f electrons held in the core, so their levels are left out of the gap.", "check_against_measurements": "This method missed its check: for six elements, differences between mean shifts were 0.32 V off, where 0.25 was allowed and predicting no change gives 0.44. That supports a large change's direction, and not its size. The other quantities are unchecked. No measured shift was compared for Pb. No measured shift was compared for Sm.", "limits": "There is no silicon channel, gate metal or fixed charge, and the layer was put at the interface by hand. The potentials have no explicit long-range electrostatics. PET-MAD's energies favour large dipoles more than r²SCAN's do, so it probably exaggerates differences between layers. The slab's free faces can set its gap. The melt's height is fixed by an assumed volume for each oxide, which the added thickness mostly repeats.", "note": "This is one small glass. Its step scatters from glass to glass by 0.6 to 1.2 V, depending on the layer, so only the mean of many is a prediction. A state's shares are as our DFT code divides it among the atoms, and another division would give other shares.", "caution": "Some of these results are doubtful; see the notes after them.", "zero_of_the_shifts": "The blank only adds HfO₂ to HfO₂, which should shift nothing, yet its vacuum step lies 0.26 ± 0.05 V from that of the stack with no layer, for an unknown cause. So the zero of these shifts is unsure by about that much, and those from the blank were mostly more negative than the measured ones.", "threshold_shift_of_all_cells_V": {"mean": -0.701, "standard_error": 0.072, "cells": 126, "mean_from_the_stack_with_no_layer": -0.436}, "r2SCAN": {"vacuum_step_hafnia_less_silica_eV": -0.197, "slab_gap_eV": 3.409, "highest_filled_state_shares": {"O": 0.75, "Si": 0.0, "Hf": 0.02, "Pb": 0.22, "Sm": 0.01}, "lowest_empty_state_shares": {"O": 0.41, "Si": 0.01, "Hf": 0.1, "Pb": 0.45, "Sm": 0.02}, "threshold_shift_V": -1.328, "largest_force_left_eV_per_angstrom": 0.09, "dopants": {"Pb": {"effective_coordination_number": 4.0, "oxygen_bond_angstrom": 2.391, "share_of_its_oxygens_on_Si": 0.44, "share_of_its_oxygens_on_Hf": 0.61}, "Sm": {"effective_coordination_number": 5.15, "oxygen_bond_angstrom": 2.312, "share_of_its_oxygens_on_Si": 0.45, "share_of_its_oxygens_on_Hf": 0.45}}, "Si_O_Si_bridges": 44, "oxygens_on_one_Si": 8, "O_O_bonds": 0}, "structure_from_the_learned_potentials": {"cell_angstrom": [10.5, 10.5, 30.0], "elements": "O Si Si O O O Si O O O O Si O Si Si O Si Si O O O Si Si O O O O O O O O O Si O O O Si Si O O O Si O O O O Si O Si O Si O O O O Si O O Si Si O O Si Si O O Si O Si O O O Hf O O Hf O O Hf O O O Hf Hf Hf O O Hf O O Hf O O Hf O O O Hf O O O O O O Hf Hf O O O O O O O O O O O Hf Hf O O O O O O Hf Hf O O Hf O O Hf Hf Hf O O O O Hf O Hf Hf Hf O Pb O Sm Pb O Pb Pb O Pb O O O O O Pb Sm", "tags": "11011110011110101111101110110111100101000000001100000110011111001001000012212211222112212211122211111112211121121222122111212212221122222111122111111111111111111", "positions_angstrom": [[1.46, 2.309, 9.458], [1.712, 7.938, 9.576], [0.545, 3.571, 9.043], [10.041, 1.614, 15.059], [10.098, 3.714, 13.266], [1.865, 3.029, 14.437], [2.479, 3.268, 12.911], [4.433, 6.752, 5.456], [5.133, 9.379, 5.952], [10.486, 0.428, 10.608], [4.861, 5.523, 9.716], [0.233, 4.63, 12.033], [6.493, 9.21, 12.9], [8.955, 9.348, 7.092], [5.188, 9.575, 13.812], [5.259, 4.156, 5.512], [9.566, 7.203, 11.083], [7.588, 7.969, 13.033], [2.769, 8.475, 10.671], [5.949, 1.638, 10.304], [10.407, 3.807, 16.061], [8.358, 6.497, 8.346], [3.64, 9.717, 11.184], [1.828, 4.674, 12.353], [1.622, 2.116, 12.093], [4.256, 7.725, 7.893], [8.745, 6.484, 9.894], [10.045, 6.079, 12.156], [6.817, 6.023, 8.27], [6.879, 6.583, 12.65], [8.714, 8.312, 11.858], [4.941, 8.583, 15.053], [6.033, 0.15, 9.647], [9.848, 2.943, 8.068], [9.446, 10.3, 8.306], [3.905, 9.72, 12.787], [4.066, 5.213, 5.89], [1.401, 1.292, 10.709], [5.896, 3.523, 7.922], [5.955, 1.586, 5.996], [10.474, 4.151, 5.779], [6.244, 3.152, 6.376], [1.408, 8.662, 8.129], [2.59, 8.597, 5.889], [10.284, 9.016, 6.167], [8.441, 7.936, 7.666], [7.186, 2.558, 10.818], [8.548, 1.954, 10.169], [6.064, 0.06, 6.61], [7.864, 3.404, 6.19], [1.165, 8.214, 6.596], [2.559, 4.74, 5.442], [1.379, 4.453, 7.945], [7.584, 10.158, 9.899], [7.178, 2.768, 12.418], [1.242, 4.994, 6.394], [0.971, 6.608, 6.425], [2.392, 6.488, 9.303], [0.229, 3.029, 14.648], [9.052, 0.441, 9.744], [5.064, 9.656, 10.44], [6.899, 4.095, 10.276], [9.262, 3.897, 6.854], [3.867, 6.323, 8.683], [2.763, 0.449, 10.634], [5.434, 0.229, 8.11], [4.122, 8.143, 6.295], [0.318, 7.881, 10.351], [6.134, 4.733, 8.983], [9.126, 5.378, 7.496], [7.634, 10.082, 6.453], [3.843, 5.244, 7.489], [3.698, 2.292, 19.012], [5.493, 7.665, 22.741], [5.492, 10.388, 22.548], [9.115, 2.281, 16.979], [8.993, 7.664, 22.74], [7.245, 5.178, 24.502], [0.172, 7.314, 18.97], [7.45, 1.905, 16.069], [8.995, 10.388, 22.548], [0.242, 2.738, 24.552], [8.993, 3.885, 24.129], [9.031, 4.836, 20.424], [7.069, 2.398, 19.225], [3.742, 5.179, 24.503], [8.991, 2.414, 22.74], [3.704, 7.667, 19.235], [3.742, 7.987, 24.555], [7.242, 2.737, 24.558], [8.908, 10.362, 20.322], [8.695, 1.025, 18.582], [1.563, 8.731, 19.413], [8.994, 9.134, 24.131], [0.243, 7.986, 24.554], [0.244, 10.429, 24.505], [8.888, 6.18, 18.956], [1.977, 4.792, 20.338], [5.355, 6.337, 18.948], [7.127, 7.459, 17.126], [7.151, 6.31, 20.882], [7.28, 9.082, 20.67], [3.494, 8.756, 17.469], [0.242, 5.179, 24.503], [1.993, 3.884, 24.129], [7.279, 7.542, 19.223], [5.427, 3.502, 18.749], [8.43, 3.592, 18.269], [7.243, 10.427, 24.505], [3.795, 1.093, 20.831], [9.222, 8.746, 19.148], [8.994, 5.138, 22.545], [5.589, 0.481, 14.574], [1.994, 10.387, 22.548], [5.493, 5.139, 22.547], [5.493, 2.414, 22.742], [7.263, 1.111, 20.868], [5.493, 3.885, 24.13], [7.242, 6.55, 23.029], [3.715, 6.281, 20.907], [2.352, 3.69, 18.473], [0.242, 6.335, 20.837], [1.993, 2.413, 22.74], [0.207, 0.593, 20.887], [3.743, 2.738, 24.555], [3.742, 1.298, 23.031], [5.394, 4.935, 20.41], [7.243, 7.986, 24.557], [1.992, 5.138, 22.546], [1.993, 9.134, 24.13], [0.204, 3.816, 20.336], [5.599, 8.813, 18.875], [0.242, 6.549, 23.028], [5.494, 9.135, 24.131], [0.241, 1.298, 23.03], [1.992, 7.665, 22.738], [3.743, 10.428, 24.506], [3.876, 1.176, 16.934], [2.114, 6.258, 18.857], [2.074, 10.323, 20.472], [0.253, 6.895, 17.026], [7.242, 1.299, 23.031], [3.742, 6.55, 23.029], [5.543, 10.154, 20.457], [5.606, 0.92, 18.847], [8.735, 6.414, 15.858], [7.228, 3.785, 20.65], [5.285, 9.93, 16.957], [1.999, 10.326, 16.916], [0.027, 4.208, 10.452], [7.923, 0.894, 13.944], [1.838, 5.198, 16.764], [2.126, 0.933, 18.842], [5.269, 6.479, 16.224], [6.046, 4.856, 14.856], [4.062, 3.378, 12.946], [8.285, 8.126, 14.467], [3.797, 9.062, 20.662], [3.703, 3.714, 20.622], [5.001, 2.634, 15.426], [5.97, 4.688, 12.777]]}, "structure_after_r2SCAN": {"cell_angstrom": [10.5, 10.5, 30.0], "elements": "O Si Si O O O Si O O O O Si O Si Si O Si Si O O O Si Si O O O O O O O O O Si O O O Si Si O O O Si O O O O Si O Si O Si O O O O Si O O Si Si O O Si Si O O Si O Si O O O Hf O O Hf O O Hf O O O Hf Hf Hf O O Hf O O Hf O O Hf O O O Hf O O O O O O Hf Hf O O O O O O O O O O O Hf Hf O O O O O O Hf Hf O O Hf O O Hf Hf Hf O O O O Hf O Hf Hf Hf O Pb O Sm Pb O Pb Pb O Pb O O O O O Pb Sm", "tags": "11011110011110101111101110110111100101000000001100000110011111001001000012212211222112212211122211111112211121121222122111212212221122222111122111111111111111111", "positions_angstrom": [[1.436, 2.339, 9.508], [1.682, 7.914, 9.566], [0.545, 3.571, 9.043], [9.877, 1.664, 15.054], [9.942, 3.661, 13.098], [1.628, 3.077, 14.405], [2.333, 3.186, 12.912], [4.433, 6.752, 5.456], [5.133, 9.379, 5.952], [10.431, 0.4, 10.601], [4.859, 5.52, 9.72], [0.136, 4.626, 11.957], [6.34, 9.262, 12.653], [8.955, 9.348, 7.092], [5.048, 9.61, 13.597], [5.259, 4.156, 5.512], [9.526, 7.222, 11.075], [7.491, 8.104, 12.925], [2.721, 8.432, 10.685], [5.911, 1.598, 10.311], [10.01, 3.992, 15.833], [8.358, 6.497, 8.346], [3.566, 9.741, 11.036], [1.731, 4.566, 12.246], [1.597, 1.944, 12.116], [4.256, 7.725, 7.893], [8.698, 6.487, 9.902], [10.027, 6.106, 12.143], [6.817, 6.023, 8.27], [6.887, 6.645, 12.66], [8.687, 8.371, 11.8], [4.626, 8.502, 14.661], [6.007, 0.122, 9.639], [9.848, 2.943, 8.068], [9.446, 10.3, 8.306], [3.793, 9.953, 12.607], [4.066, 5.213, 5.89], [1.35, 1.241, 10.681], [5.896, 3.523, 7.922], [5.955, 1.586, 5.996], [10.474, 4.151, 5.779], [6.244, 3.152, 6.376], [1.408, 8.662, 8.129], [2.59, 8.597, 5.889], [10.284, 9.016, 6.167], [8.441, 7.936, 7.666], [7.145, 2.532, 10.813], [8.5, 1.925, 10.153], [6.064, 0.06, 6.61], [7.864, 3.404, 6.19], [1.165, 8.214, 6.596], [2.559, 4.74, 5.442], [1.379, 4.453, 7.945], [7.552, 10.122, 9.872], [7.085, 2.762, 12.398], [1.242, 4.994, 6.394], [0.971, 6.608, 6.425], [2.384, 6.473, 9.283], [-0.011, 3.08, 14.559], [9.01, 0.415, 9.743], [4.993, 9.596, 10.319], [6.903, 4.067, 10.243], [9.262, 3.897, 6.854], [3.867, 6.323, 8.683], [2.672, 0.395, 10.378], [5.434, 0.229, 8.11], [4.122, 8.143, 6.295], [0.276, 7.864, 10.305], [6.134, 4.733, 8.983], [9.126, 5.378, 7.496], [7.634, 10.082, 6.453], [3.843, 5.244, 7.489], [3.027, 2.326, 18.522], [4.826, 7.71, 22.36], [4.825, 10.434, 22.166], [8.807, 2.446, 16.863], [8.326, 7.71, 22.358], [6.578, 5.224, 24.121], [-0.46, 7.409, 18.628], [7.24, 2.105, 15.818], [8.328, 10.433, 22.167], [-0.425, 2.783, 24.171], [8.326, 3.931, 23.748], [8.374, 4.897, 20.003], [6.466, 2.449, 18.862], [3.075, 5.225, 24.121], [8.324, 2.46, 22.358], [3.031, 7.732, 18.933], [3.075, 8.033, 24.173], [6.575, 2.782, 24.176], [8.264, 10.441, 19.997], [8.148, 1.132, 18.302], [0.95, 8.809, 19.026], [8.327, 9.18, 23.75], [-0.424, 8.032, 24.173], [-0.423, 10.475, 24.124], [8.239, 6.285, 18.539], [1.331, 4.825, 19.967], [4.68, 6.332, 18.534], [6.452, 7.757, 16.84], [6.503, 6.359, 20.498], [6.634, 9.171, 20.336], [2.915, 8.648, 17.056], [-0.425, 5.225, 24.121], [1.326, 3.93, 23.748], [6.663, 7.651, 18.928], [4.814, 3.506, 18.306], [7.933, 3.713, 18.083], [6.576, 10.473, 24.123], [3.138, 1.167, 20.384], [8.588, 8.826, 18.837], [8.328, 5.184, 22.164], [5.482, 0.419, 14.483], [1.327, 10.433, 22.166], [4.826, 5.184, 22.165], [4.826, 2.459, 22.361], [6.609, 1.188, 20.51], [4.826, 3.931, 23.748], [6.575, 6.595, 22.648], [3.069, 6.329, 20.535], [1.728, 3.769, 18.034], [-0.439, 6.386, 20.454], [1.326, 2.459, 22.358], [-0.437, 0.681, 20.526], [3.076, 2.783, 24.174], [3.076, 1.344, 22.649], [4.738, 4.96, 20.013], [6.576, 8.032, 24.175], [1.325, 5.184, 22.165], [1.326, 9.18, 23.749], [-0.431, 3.873, 19.953], [4.89, 8.79, 18.679], [-0.425, 6.594, 22.647], [4.827, 9.181, 23.75], [-0.426, 1.344, 22.648], [1.326, 7.711, 22.357], [3.076, 10.474, 24.124], [3.29, 1.183, 16.605], [1.443, 6.313, 18.526], [1.413, 10.426, 20.077], [-0.324, 7.051, 16.68], [6.575, 1.345, 22.65], [3.075, 6.595, 22.647], [4.87, 10.232, 20.111], [5.086, 0.919, 18.458], [8.17, 6.577, 15.686], [6.548, 3.844, 20.278], [4.808, 9.831, 16.651], [1.442, 10.313, 16.471], [-0.072, 4.256, 10.377], [7.786, 0.863, 13.899], [1.354, 5.447, 16.401], [1.409, 1.004, 18.404], [4.713, 6.476, 15.989], [5.751, 4.851, 14.762], [3.913, 3.285, 12.978], [8.112, 8.428, 14.369], [3.096, 9.153, 20.34], [3.06, 3.76, 20.188], [4.821, 2.68, 15.339], [5.814, 4.736, 12.651]]}, "notes_on_the_results": {"known_limit": "Where our DFT code holds a lanthanide's 4f shell in the core, it uses pslibrary's PAW files with an added f projector. That projector was set by agreement with VASP, so a repeat in VASP isn't wholly independent. "}, "run_times": ["melt and quench of 2 cells with the learned potential PET-MAD, 64 runs (161 atoms): 2,015 to 6,331 s each on 4 vCPUs (AMD EPYC, Intel Xeon).", "r²SCAN relaxation in our DFT code, 127 runs (161 atoms): 126 to 974 s each on 16 vCPUs (AMD EPYC, Intel Xeon).", "HSE06 single point in our DFT code, 4 runs (161 atoms): 677 to 1,255 s each on 16 vCPUs (AMD EPYC, Intel Xeon)."]}